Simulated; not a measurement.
{"formula": "Gd5Ru2O12", "space_group": "C2/m", "property": "a calculation that gave no result", "of": {"calculation": "a core-hole calculation", "settings": {"element": "O", "functional": "hse06"}}, "method": {"name": "a core-hole calculation in HSE06, for the crystal as relaxed in r²SCAN", "program": "dft"}, "notes": ["The remaining notes are on the crystal's structure and ground state.", "r²SCAN can choose the wrong magnetic order, or give one to a crystal that really has none."], "caution": "The crystal's structure or ground state is in some doubt; see the notes after the results.", "structure": {"cell": {"a": 12.471, "b": 5.846, "c": 7.429, "beta": 107.47}, "sites": [["Gd", "2a", 0, 0, 0], ["Gd", "4i", 0.304, 0, 0.1412], ["Gd", "4i", 0.3097, 0, 0.6697], ["Ru", "4h", 0, 0.2356, 0.5], ["O", "4i", 0.0003, 0, 0.69], ["O", "4i", 0.4996, 0, 0.3228], ["O", "8j", 0.1539, 0.2507, 0.0756], ["O", "8j", 0.162, 0.2564, 0.5811]], "relaxed_in": "r²SCAN", "starting_structure": "a calculated one from the Open Quantum Materials Database"}, "ground_state": {"method": "r²SCAN", "program": "dft", "energy_above_hull_meV_per_atom": 0, "magnetic_order": "antiferromagnetic"}, "notes_on_the_results": {"notes": ["The supercell needed more memory than a run is given here.", "The remaining notes are on the crystal's structure and ground state.", "Without a U, the gap in r²SCAN of a compound with moments on an open d shell can be several times too narrow.", "The ground state leaves out spin–orbit coupling, which is strong on Ru, and can change or remove the moments, and with them the order and any gap."]}, "run_times": {"this_calculation": ["HSE06 single point (38 atoms, 16 k-points, spin-polarised): 82 s on 16 vCPUs (AMD EPYC).", "PBEsol+U DFPT permittivity and Born charges with their ground state (38 atoms, 75 k-points, further k-points of its own for the field's response, spin-polarised): 6.3 min on 16 vCPUs (AMD EPYC).", "pydefect, image-charge correction: 1 s on 4 vCPUs (AMD EPYC).", "HSE06 ΔSCF core-level binding energy from a ground state and a core-hole run (76 atoms, 8 k-points, spin-polarised): 96 min on 32 vCPUs (Intel Xeon).", "HSE06 ΔSCF core-level binding energy from a ground state and a core-hole run, out of memory (76 atoms, 8 k-points, spin-polarised): 21 s on 32 vCPUs (AMD EPYC).", "Together these used 54 vCPU-hours."]}}